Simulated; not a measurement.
{"formula": "TiNbAs", "space_group": "Pnma", "property": "relaxed structure and formation energy", "method": {"name": "r²SCAN", "program": "dft", "known_error": "On compounds other than oxides and halides in our tests, it missed measured formation enthalpies by 0.06 eV per atom and volumes by 1.6% on average. Its competing phases and elements may have used any of our builds. Put on one zero, their energies agreed within 0.13 meV per atom in nine of ten, but about one magnetic run in fifty ended in another state."}, "notes": ["A learned potential took the relaxation's first steps, and DFT finished it. No distortion of lower symmetry was looked for, except any that an order of spins or orbitals brings, so the crystal may be unstable against one.", "The hull is built from a list of measured and predicted phases of these elements, in the same method. Most of those were relaxed by a learned potential and then loosely by DFT, which in a few left the potential's cell as it was.", "In our tests the cohesive energies of 22 transition metals missed by 0.4 eV per atom on average, and a compound carries its elements' errors in proportion.", "The states at the Fermi level are averaged over about 0.1 eV.", "The formation energy is relative to ω-Ti (lower in r²SCAN than its usual form), bcc Nb and black As (not its usual form).", "Our list of phases has no other structure of this formula, so none was compared."], "structure": {"cell": {"a": 6.764, "b": 3.517, "c": 8.413}, "sites": [["Ti", "4c", 0.0476, 0.25, 0.1685], ["Nb", "4c", 0.139, 0.25, 0.5616], ["As", "4c", 0.2443, 0.25, 0.8579]], "relaxed_in": "r²SCAN", "before_relaxation": {"source": "a calculated one from the Open Quantum Materials Database", "space_group": "Pnma", "cell": {"a": 6.8, "b": 3.514, "c": 8.453}, "sites": [["Ti", "4c", 0.0466, 0.25, 0.1682], ["Nb", "4c", 0.1391, 0.25, 0.5621], ["As", "4c", 0.2446, 0.25, 0.8576]]}}, "values": {"formation_energy_eV_per_atom": -0.811, "energy_above_hull_meV_per_atom": 0, "cohesive_energy_eV_per_atom": 5.47, "band_gap_eV": 0.0, "states_at_fermi_level_per_eV_per_atom": 0.49, "unenhanced_sommerfeld_coefficient_mJ_per_K2_per_mol_of_atoms": 1.15, "density_g_per_cm3": 7.16, "volume_Å3_per_atom": 16.68, "magnetic_order": "none", "dimensions_of_bonding": 3, "is_polar": false, "nearest_neighbours_Å": {"Nb–As": 2.58, "Ti–As": 2.65}, "neighbours": {"Ti": "5 As (2 at 2.65, 2 at 2.76 and 1 at 2.93 Å), 6 Nb (2 at 2.90, 2 at 3.14 and 2 at 3.37 Å) and 2 Ti at 3.40 Å", "Nb": "4 As (2 at 2.58, 1 at 2.59 and 1 at 2.75 Å), 4 Nb (2 at 2.78 and 2 at 3.52 Å) and 6 Ti (2 at 2.90, 2 at 3.14 and 2 at 3.37 Å)", "As": "4 Nb (2 at 2.58, 1 at 2.59 and 1 at 2.75 Å) and 5 Ti (2 at 2.65, 2 at 2.76 and 1 at 2.93 Å)"}, "lowest_mixture_of_other_formulas": [{"formula": "Ti12As7", "space_group": "P-6", "share_of_atoms": 0.528, "formation_energy_eV_per_atom": -0.997, "structure_is_from": "our own calculations"}, {"formula": "Nb2As", "space_group": "Pnnm", "share_of_atoms": 0.25, "formation_energy_eV_per_atom": -0.64, "structure_is_by_analogy": true}, {"formula": "Nb3As", "space_group": "P4_2/n", "share_of_atoms": 0.222, "formation_energy_eV_per_atom": -0.508, "structure_is_from": "the Materials Project"}], "energy_above_that_mixture_meV_per_atom": -12}, "notes_on_the_results": {"notes": ["Through its 5 As, Ti shares edges with 6 Ti and 6 Nb, and corners with 8 Ti (Ti–As–Ti 138 to 139°) and 8 Nb. Through its 4 As, Nb shares edges with 6 Ti and 2 Nb, and corners with 8 Ti and 8 Nb (Nb–As–Nb 86 to 136°).", "The relaxed crystal is itself among the listed phases, one from OQMD.", "No lower state came from starting with parallel or opposed spins."]}, "run_times": {"relaxation_and_ground_state": ["The learned potential PET-MAD, first guess at the structure, which DFT may not use (12 atoms): 16 s on 4 vCPUs (AMD EPYC).", "r²SCAN single point, 12 runs: from 9 s (12 atoms, 192 k-points, light settings) to 2.2 min (12 atoms, 168 k-points, spin-polarised, light settings) on 4 vCPUs, summing to 8.1 min.", "r²SCAN relaxation (12 atoms, 192 k-points, 7 steps): 21 s on 4 vCPUs (AMD EPYC 9R45).", "r²SCAN single point with band energies (12 atoms, 240 k-points, bands at 226 k-points): 25 s on 4 vCPUs (Intel Xeon 6975P-C).", "Together these used 36 vCPU-minutes."]}}